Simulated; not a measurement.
{"formula": "Ca8Au2Al", "space_group": "C2/m", "property": "Mössbauer parameters", "of": {"nucleus": "197Au"}, "method": {"name": "r²SCAN", "program": "dft", "known_error": "Those of linear gold(I) were 11 to 38% too small, and those of square-planar gold(III) up to 1.9 mm/s off, most of all where the measured one is near zero."}, "notes": ["Spin–orbit coupling is left out, which can move the gradients at and beside Au. In our tests it moved some heavy elements' by next to nothing, and Bi's in Bi₂Se₃ by over half.", "The line was fitted to shifts from −1.47 to +2.45 mm/s, so one outside that range may be further off."], "structure": {"cell": {"a": 9.325, "b": 13.665, "c": 5.694, "beta": 104.28}, "sites": [["Ca", "4g", 0, 0.2399, 0], ["Ca", "4i", 0.371, 0, 0.1894], ["Ca", "8j", 0.1932, 0.1299, 0.5836], ["Au", "4h", 0, 0.3174, 0.5], ["Al", "2a", 0, 0, 0]], "relaxed_in": "r²SCAN", "starting_structure": "a calculated one from the Alexandria database"}, "values": {"sites": {"Au": {"isomer_shift_mm_per_s": null, "quadrupole_splitting_mm_per_s": -0.58, "Vzz_1e21_V_per_m2": -5.2, "asymmetry": 0.59, "Vzz_axis": "along a"}}}, "ground_state": {"method": "r²SCAN", "program": "dft", "energy_above_hull_meV_per_atom": 62, "magnetic_order": "none"}, "notes_on_the_results": {"notes": ["The parameters are for atoms at rest. Velocities are for the γ ray of 77.3 keV. The splitting has the sign of eQVzz, for the ground level's tabulated quadrupole moment Q of +547 mb (Stone, IAEA, INDC(NDS)-0833, 2021).", "At Au the isomer shift comes out as +6.99 mm/s.", "By Löwdin's projections in the DFT code, Au's d orbitals hold 9.66 electrons, and dxy + dx²−y² − (dxz + dyz)/2 − dz² is 0.00, with z along the axis of Vzz. These counts move charge from anions to cations, so they compare only between sites with like neighbours, and to about 0.03 electron. A positive imbalance makes Vzz more positive, but uneven p orbitals, which aren't counted, often outweigh it.", "The isomer shift is against a source in Pt, from the density at the nucleus by a straight line that is fitted to the measured shifts of 12 sites. It misses those by nearly a fifth of their range, so the shift isn't given as a value."]}, "run_times": {"this_property": ["r²SCAN single point with electric field gradients (11 atoms, 588 k-points): 5.0 min on 4 vCPUs (Intel Xeon).", "r²SCAN single point with electric field gradients on a coarser k-mesh as a check (11 atoms, 288 k-points): 35 s on 4 vCPUs (Intel Xeon).", "r²SCAN single point (11 atoms, 288 k-points): 20 s on 16 vCPUs (AMD EPYC).", "Together these used 28 vCPU-minutes."]}}